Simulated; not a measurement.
{"formula": "Na2BaUF8", "space_group": "P1", "property": "relaxed structure and formation energy", "method": {"name": "r²SCAN+U (U = 1 eV on uranium)", "program": "dft", "known_error": "On oxides and halides of Ce and uranium in our tests, it missed measured formation enthalpies by 0.04 eV per atom on average."}, "notes": ["A learned potential took the relaxation's first steps, and DFT finished it. No distortion of lower symmetry was looked for, except any that an order of spins or orbitals brings, so the crystal may be unstable against one.", "The values with spin–orbit coupling rest on a further run, with no atom moved and the spins started along c. All the others leave it out.", "The hull is built from a list of measured and predicted phases of these elements, in the same method. Most of those were relaxed by a learned potential and then loosely by DFT, which in a few left the potential's cell as it was.", "The energies of the metals with a U, and of O₂, F₂ and Cl₂, each have a shift that is fitted to measured formation enthalpies.", "In our tests on fluorides of Cr and Co, the method favoured the metal's higher valence by about 0.2 eV per metal atom, which bears on the energy above the hull.", "A label such as Na1 counts that element's sites, in the structure's order.", "The formation energy is relative to bcc Na, bcc Ba, uranium's fitted energy and F₂'s fitted energy.", "Our list of phases has no other structure of this formula, so none was compared.", "The moments on uranium are the spins alone, without the orbital moment, which opposes the spin and is usually as large or larger. The real moments on uranium, and their order, may be quite different, or they may vanish.", "Uranium has no stable isotope, so this crystal is radioactive.", "The formation energy isn't corrected for spin–orbit coupling.", "In our tests on UO₂, CeO₂ and CeF₃, the gap in r²SCAN+U was about 1 to 3 eV too narrow (against the measured gaps in Chen and Kaltsoyannis, J. Phys. Chem. C 126, 11426, 2022; Lukens et al., Chemical Science, 2023; and Itoh et al., Journal of Luminescence, 2009).", "With spin–orbit coupling a gap in r²SCAN+U is usually too narrow, so it needn't be nearer the real one than the gap without.", "r²SCAN+U can choose the wrong magnetic order, or give one to a crystal that really has none."], "caution": "Some of these results are doubtful; see the notes after them.", "values": {"formation_energy_eV_per_atom": -3.743, "energy_above_hull_meV_per_atom": 21, "band_gap_eV": 1.88, "gap_is_direct": true, "least_direct_gap_eV": 1.88, "density_g_per_cm3": 4.98, "volume_Å3_per_atom": 15.94, "magnetic_order": "ferromagnetic", "kind_of_order_is_decided_in_this_method": false, "net_moment_μB_per_formula_unit": 2.0, "band_gap_with_spin_orbit_eV": 1.76, "dimensions_of_bonding": 3, "is_polar": true, "nearest_neighbours_Å": {"Na–F": 2.22, "U–F": 2.25, "Ba–F": 2.59}, "neighbours": {"Na1 and Na2": "6 F at 2.22 to 2.56 Å", "Ba": "8 F at 2.59 to 2.72 Å", "U": "8 F at 2.25 to 2.38 Å", "F1, F2, F5 and F6": "2 Na at 2.27 to 2.56 Å, 1 U at 2.30 to 2.38 Å and 1 Ba at 2.59 to 2.72 Å", "F3, F4, F7 and F8": "1 Na at 2.22 to 2.30 Å, 1 U at 2.25 to 2.31 Å and 1 Ba at 2.59 to 2.64 Å"}, "shortest_distances_of_other_pairs_Å": {"Na–Na": 3.48, "Na–Ba": 3.79, "Na–U": 3.82}, "lowest_mixture_of_other_formulas": [{"formula": "Na2UF6", "space_group": "P3", "share_of_atoms": 0.75, "formation_energy_eV_per_atom": -3.619, "structure_is_from": "the Materials Project"}, {"formula": "BaF2", "space_group": "Fm-3m", "share_of_atoms": 0.25, "formation_energy_eV_per_atom": -4.197, "structure_is_from": "the Materials Project"}], "energy_above_that_mixture_meV_per_atom": 21}, "structure": {"cell": {"a": 5.619, "b": 5.837, "c": 6.994, "alpha": 111.88, "beta": 110.1, "gamma": 97.14}, "sites": [["Na", "1a", 0, 0, 0], ["Na", "1a", 0.3185, 0.8194, 0.6431], ["Ba", "1a", 0.5354, 0.5371, 0.0808], ["U", "1a", 0.7787, 0.2776, 0.5594], ["F", "1a", 0.1202, 0.1357, 0.7405], ["F", "1a", 0.1283, 0.6437, 0.851], ["F", "1a", 0.4138, 0.2509, 0.2611], ["F", "1a", 0.4805, 0.8939, 0.4169], ["F", "1a", 0.6106, 0.5906, 0.7342], ["F", "1a", 0.7203, 0.2029, 0.854], ["F", "1a", 0.8535, 0.0087, 0.2706], ["F", "1a", 0.9237, 0.5268, 0.418]], "relaxed_in": "r²SCAN+U (U = 1 eV on uranium)", "before_relaxation": {"source": "a calculated one from the Alexandria database", "space_group": "I-4", "cell": {"a": 5.812, "c": 11.882}, "sites": [["Na", "2a", 0, 0, 0], ["Na", "2c", 0, 0.5, 0.25], ["Ba", "2b", 0, 0, 0.5], ["U", "2d", 0, 0.5, 0.75], ["F", "8g", 0.1639, 0.2842, 0.8941], ["F", "8g", 0.2187, 0.7777, 0.3317]]}}, "notes_on_the_results": {"notes": ["The lowest orders that were compared lie within 1 meV per magnetic atom of each other, so in this method the crystal would order only below about 10 K, if at all, unless other pairs of spins couple more strongly.", "The crystal's relaxation moved far from the starting structure.", "The crystal's structure is within 0.1 Å of space group C2.", "The crystal's relaxation began in space group I-4 with 12 atoms in the primitive cell, and didn't keep that symmetry.", "Through its 6 F, each Na shares edges with 2 Na, 2 Ba and 2 U, and corners with 2 Ba and 2 U. Through its 8 F, Ba shares edges with 4 Na and 4 U, and corners with 4 Na. Through its 8 F, U shares edges with 4 Na and 4 Ba, and corners with 4 Na.", "The magnetic order is undecided, since the lowest states are too close to rank with confidence.", "Occupations of the f shells' natural orbitals, out of 1 for each spin, with U = 1 eV on uranium: U, majority 0.99 × 2, 0.09, 0.06 × 2, 0.05, 0.04 and minority 0.08, 0.05 × 2, 0.04 × 2, 0.03 × 2. These 5f orbitals are found without spin–orbit coupling, which would mix them, so the real states are combinations of them.", "The electrons with a U may settle in several states, and this is the lowest that a search found in this cell. The orbitals with a U have less symmetry than the starting structure, and the atoms were free to follow. An order of f orbitals can distort a crystal far more here than it really does.", "The band gap is direct, at the zone-boundary point k = (0, 0.5, 0). Both edges of the gap belong to the majority spin. The conduction bands are as low at the zone-boundary point k = (0.5, −0.5, 0), to within 0.01 eV. Here k is in the reciprocal axes of the conventional cell."]}, "run_times": {"relaxation_and_ground_state": ["The learned potential PET-OMat, first guess at the structure, which DFT may not use (12 atoms): 8 s on 4 vCPUs (AMD EPYC).", "r²SCAN+U single point, 16 runs (12 atoms): from 45 s to 8.5 min (both of those: 4×4×4 k-mesh, spin-polarised) on 4 vCPUs (Intel Xeon), summing to 33 min.", "r²SCAN+U single point, 10 runs (24 atoms, spin-polarised): from 21 s (24 k-points, light settings) to 6.3 min (120 k-points) on 16 vCPUs (Intel Xeon), summing to 11 min.", "r²SCAN+U search for the lowest filling of the orbitals, 3 runs (12 atoms, spin-polarised, light settings): from 88 s (18 k-points) to 3.5 min (16 k-points) on 4 vCPUs (Intel Xeon), summing to 8.0 min.", "r²SCAN+U relaxation, 7 runs (spin-polarised): from 4.3 min (12 atoms, 4×4×4 k-mesh, 7 steps) to 15 min (24 atoms, 30 k-points, 19 steps) on 16 vCPUs (Intel Xeon), summing to 55 min.", "r²SCAN+U single point with band energies, 2 runs (12 atoms, 240 k-points, spin-polarised): 1.8 min (bands at 83 k-points) and 3.5 min (bands at 197 k-points) on 16 vCPUs (Intel Xeon).", "r²SCAN+U single point with band energies (12 atoms, 36 k-points, bands at 19 k-points, spin-polarised): 1.8 min on 4 vCPUs (Intel Xeon).", "r²SCAN+U+SOC single point with band energies, 2 runs (12 atoms, 36 k-points): 2.9 min (bands at 19 k-points) and 12 min (with a search for the band edges over many further k-points) on 16 vCPUs (Intel Xeon).", "Together these used 26 vCPU-hours."]}}